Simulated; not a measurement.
{"film": "amorphous In–Ga–Zn oxide (In:Ga:Zn = 4:1:1)", "defect": "one added H", "method": "Plane-wave PAW DFT in VASP 6.6.1, with the potentials In_d, Ga_d_GW, Zn, O and H, at 450 eV, in a periodic amorphous cell of about 72 metal atoms, made self-consistent at the one k-point (¼, ¼, ¼). Each run begins with a rough one in PBEsol, which in a charged cell gives a BRMIX warning, as it starts from neutral atoms. Every run is a single point at a structure that r²SCAN relaxed in our DFT code, in a cell that a learned potential had quenched. A defect's structure is a minimum from a search about one site. It needn't be the lowest there, nor its charge the stable one. The cell has one defect for about 100 O, and a uniform background cancels any charge. Its O are matched to the perfect film's by the least movement, which also names any vacant site, and a distance from the defect is from the nearest of that site and its H. r²SCAN and LAK are meta-GGAs, and HSE06 is a screened hybrid. A quadrupole coupling, as NMR sees it, is C_Q = eQV_zz/h, where V_zz is the largest principal value in size of the electric field gradient at the nucleus, with the atoms at rest and no spin. η is that tensor's asymmetry, from 0 to 1, and near 1 the sign of C_Q means little. Q is 2.85783 for ²H, −25.58 for ¹⁷O, 772 for ¹¹⁵In, 107 for ⁷¹Ga and 122 for ⁶⁷Zn, in mb (Pyykkö, Mol. Phys. 116, 1328, 2018), the last good to 8%. The cores are frozen, so their polarisation is left out. The atoms described are any H, any hydroxyl's O, the nearest metal to any H on metal and, where electrons are trapped, the nearby metal or pair of metals whose spheres gain most s electrons in r²SCAN. Beside an H, those must also match the metals that hold the electrons in our DFT code. If that leaves no O or no metal, the most changed one is added, which is that within 4 Å whose 1s level the defect moves most, up or down. In, Ga and Zn count as bonded to O within 2.65, 2.35 and 2.5 Å, and to H within 2.45, 2.2 and 2.25, and H to O within 1.3.", "film's_making": "The film is modelled by 7 cubic, periodic and stoichiometric cells of 174 atoms, with no surface and no hydrogen of their own. A learned potential cooled each from a melt, at 10 K/ps from 1,900 to 700 K, at no pressure. 1 more of this film's cells was dropped for beginning to crystallise. r²SCAN relaxed the cells to zero pressure, though a cube keeps a shear stress of about 1 GPa, and aged them: it put a vacancy (neutral, and +2) or a proton at each O, or a hydride beside each metal atom, relaxed, undid that and relaxed again, and kept any form that was over 0.04 eV lower with no O–O or metal–metal bond. A wider search can still find lower ones. A sputtered or ALD film isn't made so, and its structure may differ.", "known_errors": "Against PySCF's r²SCAN with all electrons in 11 small molecules, the gradients at In, Ga and Zn were on average 10 to 12% too small with the usual potentials, and 2 to 4% with semicore ones, which free the next s and p shells. With either they were about 4% too small at O, and 3% too large at H. In four cells of amorphous InGaZnO₄, semicore potentials raised In's by 10%, Ga's by 9% and Zn's by 4%. No value here is corrected for that. In five defects' cells with the usual potentials, a cutoff of 600 eV or four k-points moved an element's in r²SCAN by under 1% on average. No larger cell was tried, and no second code has repeated a film.", "lab_check": "Against seven measured couplings of Zn, Ga and O in crystalline oxides and hydroxides, r²SCAN's median miss was 20%, which misses our bar of 15%, LAK's 20% and HSE06's 18%. r²SCAN's were 20 to 26% too small at three Ga, 43% at the one Zn, and up to 17% too large at three O. With semicore potentials, which we tried afterwards, its median miss was 18%. We found none at In or H, or in a film.", "series": "Quadrupole couplings: added H atoms in amorphous In–Ga–Zn oxide (In:Ga:Zn = 4:1:1)", "cell": {"name": "cell 1, site 140", "atoms_with_no_defect": "In48 Ga12 Zn12 O102", "side_Å": 13.16, "film's_density_g/cm³": 6.37}, "charge": "−1", "hydrogen_is": "a hydroxyl", "atoms_within_4_Å_of_the_defect_or_described_below,_by_their_numbers_in_this_cell,_xyz_in_Å": "H 174: 0.00 0.00 0.00; O 121: -0.82 -0.02 -0.52; O 88: 0.68 0.86 1.63; O 162: 0.67 -2.25 -0.46; Zn 69: -0.67 -1.11 -2.09; In 17: -2.68 -0.66 0.59; In 42: -0.98 2.20 1.51; O 112: 1.86 2.08 -0.71; Ga 51: -0.02 -0.22 2.98; O 96: -1.82 0.27 2.42; Ga 50: -0.04 -2.88 1.10; O 81: -2.73 1.64 0.08; O 80: 0.59 0.07 -3.21; O 140: 0.60 -1.92 2.58; In 39: 0.91 2.14 -2.49; Zn 67: -2.53 1.42 -1.81; O 160: -1.86 -2.67 1.36; In 7: 3.37 0.69 -0.87; Ga 48: 2.40 -2.67 -0.78; O 84: -0.44 3.78 0.28; O 164: -2.23 -0.07 -3.10; In 34: 2.37 1.82 2.49; O 86: -1.10 2.38 -2.90; O 169: 3.71 -1.32 -0.51; Zn 62: -3.87 -1.67 -1.49", "about_this_form": ["In r²SCAN this form's highest filled level lies over the conduction edge or within 0.3 eV of it, so in a larger cell the band may take its electrons.", "Its H is bonded as at charge +1, and metals nearby trap the two further electrons. Except in Ga-rich films with no In, such forms nearly always lie over their site's form at +1 in HSE06, even with the Fermi level at the conduction edge."], "nuclei": [{"nucleus": "²H of atom 174", "is": "a hydroxyl's H", "neighbours_(and_how_many_O_each_metal_has)": "nearest O at 0.974 and 1.97 Å; its O has Zn at 1.92 Å (5 O), In at 2.26 Å (5 O)", "C_Q_MHz": {"r²SCAN": 0.269, "LAK": 0.268, "HSE06": 0.271}, "η": {"r²SCAN": 0.04, "LAK": 0.04, "HSE06": 0.04}}, {"nucleus": "¹⁷O of atom 121", "is": "a hydroxyl's O", "neighbours_(and_how_many_O_each_metal_has)": "Zn at 1.92 Å (5 O), In at 2.26 Å (5 O); H at 0.974 Å", "from_the_defect_Å": 0.97, "in_the_perfect_film": "Zn at 1.93 Å (4 O), Zn at 1.94 Å (4 O), In at 2.01 Å (5 O), Zn at 2.16 Å (5 O)", "moved_from_there_Å": 1.75, "in_the_perfect_film_in_r²SCAN": {"C_Q_MHz": 2.84, "η": 0.46}, "C_Q_MHz": {"r²SCAN": -5.95, "LAK": -6.15, "HSE06": -6.05}, "η": {"r²SCAN": 0.53, "LAK": 0.47, "HSE06": 0.53}}, {"nucleus": "⁶⁷Zn of atom 62", "is": "a metal with a share of the trapped electrons", "neighbours": "O at 1.88 and 1.94 Å; nearest metal In at 2.60 Å", "from_the_defect_Å": 4.47, "in_the_perfect_film": "O at 1.87, 1.94, 1.99 and 2.19 Å; nearest metal Zn at 2.94 Å", "moved_from_there_Å": 0.9, "s_electrons_gained_in_r²SCAN": 0.13, "in_the_perfect_film_in_r²SCAN": {"C_Q_MHz": 29.1, "η": 0.81}, "C_Q_MHz": {"r²SCAN": 47.3, "LAK": 48.4, "HSE06": 48.5}, "η": {"r²SCAN": 0.38, "LAK": 0.38, "HSE06": 0.4}}, {"nucleus": "¹¹⁵In of atom 17", "is": "a metal with a share of the trapped electrons", "neighbours": "O at 2.22, 2.26, 2.30, 2.34 and 2.35 Å; nearest metal Zn at 2.60 Å", "from_the_defect_Å": 2.82, "in_the_perfect_film": "O at 2.01, 2.11, 2.12, 2.20 and 2.25 Å; nearest metal In at 3.16 Å", "moved_from_there_Å": 0.35, "s_electrons_gained_in_r²SCAN": 0.09, "in_the_perfect_film_in_r²SCAN": {"C_Q_MHz": -329, "η": 0.94}, "C_Q_MHz": {"r²SCAN": -272, "LAK": -285, "HSE06": -294}, "η": {"r²SCAN": 0.71, "LAK": 0.67, "HSE06": 0.7}}], "other_atoms_within_4_Å": {"columns": "the atom (and its neighbours), its distance from the defect in Å, C_Q in MHz in the perfect film in r²SCAN, the same here in r²SCAN, LAK and HSE06, and η here in r²SCAN", "rows": ["O 88 (In2Ga) 1.96 3.37 3.09 2.93 3.20 0.22", "O 162 (Ga2Zn) 2.39 5.47 4.80 4.42 5.05 0.91", "Zn 69 (5 O, was 4 O) 2.46 -15.7 -30.3 -30.7 -31.5 0.42", "In 42 (6 O) 2.84 258 278 275 292 0.72", "O 112 (In3) 2.88 5.60 5.46 5.10 5.74 0.35", "Ga 51 (4 O, was 5 O) 2.98 23.0 22.0 22.2 22.6 0.35", "O 96 (In3Ga) 3.04 -1.76 -2.02 -1.94 -2.07 0.23", "Ga 50 (4 O) 3.08 -8.2 -14.6 -14.7 -15.3 0.52", "O 81 (In3Zn) 3.18 1.50 -1.83 -1.79 -1.89 0.66", "O 80 (In2GaZn, was InGaZn) 3.27 4.61 -3.94 -3.80 -4.11 0.04", "O 140 (InGa2) 3.27 5.34 5.66 5.25 5.90 0.39", "In 39 (5 O, was 4 O) 3.41 210 245 244 256 0.71", "Zn 67 (4 O, was 5 O) 3.42 -32.5 -27.5 -28.0 -28.6 0.48", "O 160 (In3Ga) 3.53 -2.19 -2.22 -2.13 -2.34 0.53", "In 7 (5 O) 3.55 -251 -234 -231 -247 0.50", "Ga 48 (4 O) 3.68 20.1 22.5 22.5 23.5 0.21", "O 84 (In3) 3.81 5.06 5.09 4.62 5.42 0.35", "O 164 (In2Zn2, was In2Zn) 3.82 1.74 1.67 1.55 1.77 0.81", "In 34 (6 O) 3.89 169 164 163 174 0.77", "O 86 (In3Zn) 3.91 -2.07 -2.16 -2.11 -2.17 0.58", "O 169 (In2Ga) 3.97 5.74 5.61 5.24 5.81 0.14"]}, "run_times": ["r²SCAN ground state, with core levels and field gradients, in VASP, 2 runs (174 to 175 atoms): 475 to 743 s each on 16 vCPUs (AMD EPYC, Intel Xeon).", "LAK ground state, with core levels and field gradients, in VASP (175 atoms): 884 s on 16 vCPUs (AMD EPYC).", "HSE06 ground state, with core levels and field gradients, in VASP (175 atoms): 2,389 s on 16 vCPUs (AMD EPYC)."]}